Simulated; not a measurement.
{"formula": "Ba2Ta2O7", "space_group": "Cmcm", "property": "orbital make-up of the electronic states", "method": {"name": "r²SCAN, with Löwdin's projections of the states", "program": "our DFT code", "known_error": "In our tests on 61 crystals, our DFT code and VASP agreed within 0.05 eV on a centre and 1 point on a share nine times in ten, but another choice of orbitals often changes a share by 10 to 60% of itself, and typically moves a centre by 0.1 eV, or by 0.3 for an early metal's d and 0.7 for a metal's p."}, "notes": ["Our DFT code projects the states on free atoms' orbitals, made orthogonal by Löwdin's method, and our own script averages over energy, so counts and shares are approximate.", "A shell's centre is the mean energy of the middle 80% of its filled states, over all its element's atoms, and its marks are the means around their 10% and 90% points. Its count includes its share of the bonds, so a formally empty shell has one too.", "What a shell has below the lowest energy that is counted, as in the 2s bands of N, O and F, is left out, so its count can be short.", "Energies are from the valence-band top, and states are counted down to −12 eV, or −17 for Ba 5p. A shell may have gaps between its marks, so its centre is a mean and needn't be a level. Weight in a distant band can pull a mark far out, and the centre too.", "The shares of the highest filled and the lowest empty state are means over any states that are degenerate with them. Those within 0.3 eV can differ, since a flatter band nearby can outweigh that state.", "The rest of the states lies in shells that aren't named, such as most elements' outer s, or in no orbital, as between the atoms. Most metals' empty p shells aren't projected on, so their neighbours' counts and shares take in part of that weight.", "The empty d shell of Ba is projected on for the shares, and not for the counts.", "The d shell of Ba is wide enough to take in part of the neighbours' states, so its weight in the filled states can be too high.", "These states are calculated without spin–orbit coupling, which would split Ba 5p and Ta 5d.", "The remaining notes are on the crystal's structure and ground state.", "In a wide-gap oxide of Ti, V, Nb, Ta, Mo or W, the gap in r²SCAN is typically 0 to 15% below the measured edge of absorption, by our tests."], "caution": "The crystal's structure or ground state is in some doubt; see the notes after the results.", "values": {"filled_shells": {"Ba 5p": {"electrons_per_atom": 5.9, "centre_eV": -9.98, "lower_mark_eV": -10.3, "upper_mark_eV": -8.0}, "Ta 5d": {"electrons_per_atom": 2.4, "centre_eV": -3.33, "lower_mark_eV": -5.0, "upper_mark_eV": -1.9}, "O 2p": {"electrons_per_atom": 5.0, "centre_eV": -2.03, "lower_mark_eV": -4.3, "upper_mark_eV": -0.5}}, "shares_within_0.3_eV_of_the_valence_band_top_percent": {"O 2p": 96, "Ba 5d": 1, "the rest": 2}, "shares_within_0.3_eV_of_the_conduction_band_bottom_percent": {"Ta 5d": 80, "O 2p": 15, "Ba 5d": 3, "the rest": 2}, "shares_of_the_highest_filled_state_percent": {"O 2p": 97, "Ba 5d": 1, "the rest": 2}, "shares_of_the_lowest_empty_state_percent": {"Ta 5d": 81, "O 2p": 15, "Ba 5d": 2, "the rest": 1}}, "structure": {"cell": {"a": 4.042, "b": 27.36, "c": 5.882}, "sites": [["Ba", "4c", 0, 0.2963, 0.25], ["Ba", "4c", 0, 0.5528, 0.25], ["Ta", "4c", 0, 0.1615, 0.25], ["Ta", "4c", 0, 0.9436, 0.25], ["O", "4a", 0, 0, 0], ["O", "4c", 0, 0.4501, 0.25], ["O", "4c", 0, 0.6519, 0.25], ["O", "8f", 0, 0.1012, 0.5023], ["O", "8f", 0, 0.2071, 0.0219]], "relaxed_in": "r²SCAN", "starting_structure": "a calculated one from the Materials Project"}, "ground_state": {"method": "r²SCAN", "program": "our DFT code", "energy_above_hull_meV_per_atom": 14, "magnetic_order": "none"}, "notes_on_the_results": {"notes": ["The highest energy at which Ba 5p holds most of the states is −9.39 eV, and the next band begins 3.85 eV above that.", "The remaining notes are on the crystal's structure and ground state.", "Only estimates put some other structures of this formula higher, so one may still be lower. They rest partly on a stored DFT result in VASP's r²SCAN, shifted by a fit to the scale of our DFT code's r²SCAN, and partly on a structure that a learned potential relaxed, and DFT didn't."]}, "run_times": {"this_property": ["Our DFT code, r²SCAN single point with density of states, 2 runs (22 atoms, 245 k-points, 1,960-point k-mesh for the density of states): 50 to 68 s each on 16 vCPUs (AMD EPYC).", "Of these, the runs added for the analysis of the shells used 18 vCPU-minutes.", "Of these, the runs added for the analysis of the band edges used 13 vCPU-minutes."]}}